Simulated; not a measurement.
{"formula": "CaFe2As2", "space_group": "I4/mmm", "property": "phonon spectrum", "method": {"name": "harmonic phonons by finite displacements in r²SCAN", "program": "The DFT code for the forces and phonopy 4.13 for the interpolation, with our own scripts for the force constants and sums", "known_error": "In our tests on crystals that r²SCAN makes magnetic metals, the highest optical frequency at Γ, without any longitudinal shift, was typically 4% from the measured one and at worst 19% (12 crystals), but it gave a stable ferromagnet (hcp Co) a large imaginary mode in two programs."}, "notes": ["The force constants are from frozen waves at 8 distinct wavevectors, on a superlattice that is at least 10 Å across. The softest waves were calculated again with more k-points.", "Its magnetic state has less symmetry than its space group, as has any distortion that comes with it, which can split modes, and where it makes two kinds of one named point, the softer is listed.", "The electrons are smeared by 0.15 eV, which weakens any anomaly that comes from the Fermi surface.", "The sums over the modes are given whether or not the crystal survives to each temperature, and leave out anharmonicity, thermal expansion, the electrons' part and the spins' part.", "The k-points can move a metal's low modes far: in our tests a denser mesh raised one by half in one metal, and made a large imaginary one real in another.", "An instability that the Fermi surface causes between the calculated wavevectors could be missed, as could a weak one to a uniform strain.", "The Debye temperature is that of a Debye spectrum with the same mean frequency, and can lie far from the usual one, which rests on the sound waves.", "The dispersion's lines are in the reciprocal axes of the conventional cell, and run from Γ up to the wave that doubles the primitive cell. A point with * is interpolated, which is least sure for the lowest branches, and can make a real mode imaginary. The moments make some equivalent directions unlike. Each line is only one of those, and its indices don't say which.", "Wavevectors q are in the reciprocal axes of the conventional cell.", "The remaining notes are on the crystal's structure and ground state.", "r²SCAN puts the magnetic metals Cr, Fe and Co too low in energy beside many of their compounds, so one that has been made can seem unstable, most of all where that element is among its competing phases.", "In square sheets of Fe in tetrahedra, r²SCAN gives moments that are too large, and often a gap. Real crystals with such sheets are mostly metals, with smaller moments or, as in FeSe and LiFeAs, no magnetic order.", "r²SCAN can give a metal moments that are too large, or that the real one lacks, and can choose the wrong order."], "caution": "The crystal's structure or ground state is in some doubt; see the notes after the results.", "structure": {"cell": {"a": 3.896, "c": 12.245}, "sites": [["Ca", "2a", 0, 0, 0], ["Fe", "4d", 0, 0.5, 0.25], ["As", "4e", 0, 0, 0.3672]], "relaxed_in": "r²SCAN", "starting_structure": "a calculated one from the Materials Project"}, "values": {"has_imaginary_modes": false, "highest_frequency_cm-1": 286, "optical_frequencies_at_gamma_cm-1": [88, 107, 118, 121, 126, 197, 205, 228, 250, 253, 254, 280], "frequencies_at_zone_boundary_cm-1": {"q = (0, 0, 1)": [23, 31, 66, 88, 96, 107, 127, 146, 179, 203, 225, 248, 251, 265, 282], "q = (1/2, 1/2, 0)": [63, 91, 101, 104, 141, 149, 159, 160, 181, 193, 204, 236, 256, 258, 282], "q = (1/2, 0, 1/2)": [79, 82, 88, 94, 99, 107, 151, 152, 180, 228, 230, 248, 252, 259, 261]}, "dispersion_cm-1": {"(ζ, 0, 0)": {"ζ = 0": [0, 0, 0, 88, 107, 118, 121, 126, 197, 205, 228, 250, 253, 254, 280], "ζ = 1/4*": [36, 55, 87, 93, 102, 114, 134, 139, 186, 205, 240, 248, 254, 255, 273], "ζ = 1/2*": [73, 85, 91, 95, 98, 107, 149, 153, 180, 228, 231, 247, 253, 258, 261], "ζ = 3/4*": [57, 67, 74, 85, 113, 125, 140, 151, 162, 198, 236, 248, 253, 259, 276], "ζ = 1": [23, 31, 66, 88, 96, 107, 127, 146, 179, 203, 225, 248, 251, 265, 282]}, "(ζ, ζ, 0)": {"ζ = 0": [0, 0, 0, 88, 107, 118, 121, 126, 197, 205, 228, 250, 253, 254, 280], "ζ = 1/8*": [12, 38, 67, 84, 115, 117, 127, 132, 192, 199, 233, 250, 256, 259, 272], "ζ = 1/4*": [34, 68, 79, 108, 118, 134, 144, 144, 185, 186, 242, 245, 249, 262, 267], "ζ = 3/8*": [53, 88, 92, 102, 134, 152, 156, 165, 169, 187, 222, 238, 252, 261, 278], "ζ = 1/2": [63, 91, 101, 104, 141, 149, 159, 160, 181, 193, 204, 236, 256, 258, 282]}, "(0, 0, ζ)": {"ζ = 0": [0, 0, 0, 88, 107, 118, 121, 126, 197, 205, 228, 250, 253, 254, 280], "ζ = 1/4*": [8, 11, 28, 84, 108, 114, 122, 133, 193, 205, 228, 250, 252, 256, 281], "ζ = 1/2*": [16, 21, 55, 77, 105, 108, 128, 140, 186, 204, 227, 250, 251, 260, 281], "ζ = 3/4*": [21, 28, 69, 77, 98, 107, 130, 144, 180, 203, 226, 249, 251, 263, 281], "ζ = 1": [23, 31, 66, 88, 96, 107, 127, 146, 179, 203, 225, 248, 251, 265, 282]}}, "density_of_states": {"bin_width_cm-1": 20, "percent_of_modes": [0, 1, 3, 8, 10, 11, 8, 9, 7, 5, 4, 5, 17, 8, 2]}, "mean_frequency_cm-1": 166, "mean_frequency_by_element_cm-1": {"Ca": 126, "Fe": 192, "As": 159}, "debye_temperature_of_the_mean_frequency_K": 318, "widest_gap_cm-1": 0, "zero_point_energy_meV_per_atom": 30.8, "vibrational_free_energy_meV_per_atom": {"50 K": 30, "100 K": 26, "200 K": 7, "298 K": -24, "600 K": -160, "1000 K": -400}, "vibrational_entropy_J_per_K_mol_atoms": {"50 K": 3.8, "100 K": 11.8, "200 K": 25.1, "298 K": 34.2, "600 K": 51.0, "1000 K": 63.7}, "isochoric_heat_capacity_J_per_K_mol_atoms": {"50 K": 7.4, "100 K": 15.8, "200 K": 21.8, "298 K": 23.5, "600 K": 24.6, "1000 K": 24.8}, "isochoric_specific_heat_at_298_K_J_per_g_K": 0.389, "mean_on_site_force_constant_N_per_m": {"Ca": 40, "Fe": 140, "As": 136}, "rms_displacement_along_one_axis_at_298_K_Å": {"Ca": 0.125, "Fe": 0.104, "As": 0.104}, "rms_displacement_along_one_axis_at_0_K_Å": {"Ca": 0.06, "Fe": 0.046, "As": 0.044}, "rms_displacement_by_axis_at_298_K_Å": {"Ca": {"c": 0.147, "perpendicular to c": 0.113}, "Fe": {"c": 0.121, "perpendicular to c": 0.094}, "As": {"c": 0.107, "perpendicular to c": 0.102}}}, "measured": ["Measured: Debye temperature 267 K (single crystal, calorimetric, relaxation calorimetry)."], "ground_state": {"method": "r²SCAN", "program": "dft", "energy_above_hull_meV_per_atom": 7, "magnetic_order": "antiferromagnetic"}, "notes_on_the_results": {"notes": ["The zone's boundary is listed only where a wave doubles the cell. The softest mode there has 56% of its kinetic energy on As and 44% on Fe, and moves the atoms mostly perpendicular to c.", "The spectrum has no gap wider than 6 cm⁻¹.", "The forces are those of its calculated antiferromagnetic order at 0 K.", "The remaining notes are on the crystal's structure and ground state.", "In its magnetic order, a distortion strains the crystal by up to 2.1%, which is averaged out in the structure that is given."]}, "run_times": {"this_property": ["r²SCAN single point, 40 runs (spin-polarised): from 14 s (10 atoms, 512 k-points) to 5.6 min (20 atoms, 256 k-points) on 16 vCPUs, summing to 92 min.", "phonopy, phonon spectrum and thermal properties from given force constants (5 atoms): 2 s on 4 vCPUs (Intel Xeon).", "phonopy, phonon density of states from given force constants (5 atoms): 2 s on 4 vCPUs (Intel Xeon).", "phonopy, phonon dispersion from given force constants (5 atoms): 2 s on 4 vCPUs (Intel Xeon).", "Together these used 24 vCPU-hours."]}}